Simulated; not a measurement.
{"formula": "Cs2AgSbI6", "space_group": "Fm-3m", "property": "relaxed structure and formation energy", "method": {"name": "r²SCAN+rVV10", "program": "our DFT code"}, "notes": ["A learned potential took the relaxation's first steps, and DFT finished it. No distortion of lower symmetry was looked for, except any that an order of spins or orbitals brings, so the crystal may be unstable against one.", "The values with spin–orbit coupling rest on a further run, with no atom moved. All the others leave it out. In our tests on six compounds, our DFT code and VASP differed by 0.01 eV per atom on average in the coupling's effect on the formation energy.", "The hull is built from a list of measured and predicted phases of these elements, in the same method. Most of those were relaxed by a learned potential and then loosely by DFT, which in a few left the potential's cell as it was.", "In our tests the cohesive energies of 22 transition metals missed by 0.4 eV per atom on average, and a compound carries its elements' errors in proportion.", "The formation energy is relative to bcc Cs, fcc Ag, rhombohedral Sb and solid I₂.", "Our list of phases has no other structure of this formula, so none was compared.", "The relaxed crystal is itself among the listed phases, one from the Materials Project.", "r²SCAN+rVV10 puts Cu's and Ag's filled d levels too high, so such a compound's gap is typically 1 to 2 eV too narrow, and can close."], "caution": "Some of these results are doubtful; see the notes after them.", "values": {"formation_energy_eV_per_atom": -0.948, "energy_above_hull_meV_per_atom": 14, "cohesive_energy_eV_per_atom": 2.57, "band_gap_eV": 0.52, "gap_is_direct": false, "least_direct_gap_eV": 1.65, "density_g_per_cm3": 4.95, "volume_Å3_per_atom": 42.17, "magnetic_order": "none", "formation_energy_with_spin_orbit_eV_per_atom": -0.933, "band_gap_with_spin_orbit_eV": 0.46, "least_direct_gap_with_spin_orbit_eV": 1.51, "dimensions_of_bonding": 3, "is_polar": false, "nearest_neighbours_Å": {"Ag–I": 2.95, "Sb–I": 3.0, "Cs–I": 4.21}, "neighbours": {"Cs": "12 I at 4.21 Å [CsI₁₂ cuboctahedron]", "Ag": "6 I at 2.95 Å [AgI₆ octahedron]", "Sb": "6 I at 3.00 Å [SbI₆ octahedron]", "I": "1 Ag at 2.95 Å, 1 Sb at 3.00 Å (Ag–I–Sb 180°) and 4 Cs at 4.21 Å"}, "lowest_mixture_of_other_formulas": [{"formula": "Cs3Sb2I9", "space_group": "P6_3/mmc", "share_of_atoms": 0.7, "formation_energy_eV_per_atom": -1.036, "structure_is_from": "the Materials Project"}, {"formula": "CsAg2I3", "space_group": "Pnma", "share_of_atoms": 0.3, "formation_energy_eV_per_atom": -0.788, "structure_is_from": "the Materials Project"}], "energy_above_that_mixture_meV_per_atom": 14}, "structure": {"cell": {"a": 11.904}, "sites": [["Cs", "8c", 0.25, 0.25, 0.25], ["Ag", "4a", 0, 0, 0], ["Sb", "4b", 0.5, 0.5, 0.5], ["I", "24e", 0.2481, 0, 0]], "relaxed_in": "r²SCAN+rVV10", "before_relaxation": {"source": "a calculated one from the Materials Project", "space_group": "Fm-3m", "cell": {"a": 12.138}, "sites": [["Cs", "8c", 0.25, 0.25, 0.25], ["Ag", "4a", 0, 0, 0], ["Sb", "4b", 0.5, 0.5, 0.5], ["I", "24e", 0.2493, 0, 0]]}}, "notes_on_the_results": {"notes": ["With a gap as narrow as this crystal's, r²SCAN+rVV10 can put the wrong valley lowest, as it does in Ge.", "Through its 6 I, Ag shares corners with 6 Sb. Through its 6 I, Sb shares corners with 6 Ag. That count leaves out Cs.", "No moments survive from a start with parallel spins.", "The band gap is indirect, from X to L. The least direct gap lies at a point near k = (0.67, 0.47, 0.36). Here k is in the reciprocal axes of the conventional cell."], "on_the_method": {"known_error": "On compounds with a large volume per atom in our tests, it missed measured formation enthalpies by 0.06 eV per atom and volumes by 1.7% on average. Its competing phases and elements may have used any of our builds. Put on one zero, their energies agreed within 0.13 meV per atom in nine of ten, but about one magnetic run in fifty ended in another state."}}, "run_times": {"relaxation_and_ground_state": ["Our DFT code, r²SCAN+rVV10 single point, 2 runs (10 atoms, 3×3×3 k-mesh): 8 s and 14 s (spin-polarised) on 4 vCPUs (Intel Xeon).", "Our DFT code, r²SCAN+rVV10 relaxation (10 atoms, 3×3×3 k-mesh, 5 steps): 20 s on 4 vCPUs (Intel Xeon).", "Our DFT code, r²SCAN+rVV10 relaxation (10 atoms, 5×5×5 k-mesh, 2 steps): 5 s on 16 vCPUs (Intel Xeon).", "Our DFT code, r²SCAN+rVV10 single point with band energies (10 atoms, 4×4×4 k-mesh, bands at 34 k-points): 10 s on 16 vCPUs (Intel Xeon).", "Our DFT code, r²SCAN+rVV10 single point with band energies, 2 runs (10 atoms, 4×4×4 k-mesh): 21 s (bands at 15 k-points) and 29 s (bands at 31 k-points) on 4 vCPUs (Intel Xeon).", "Our DFT code, r²SCAN+rVV10+SOC single point with band energies (10 atoms, 3×3×3 k-mesh, bands at 8 k-points): 15 s on 16 vCPUs (Intel Xeon).", "Together these used 14 vCPU-minutes."]}}